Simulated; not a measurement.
{"title": "S in place of N, by its depth in AlN(10-10)", "sort": "surface segregation", "process": "epitaxy on AlN from the vapour, or its doping, pretreatment or contamination", "equation": "S (deep) + N (shallow) → S (shallow) + N (deep)", "surface": "AlN(10-10): the unreconstructed m-plane. It is clean.", "series": [{"series": "surface segregation, as the dopant changes (its sublattice: anion sites; crystal: AlN; face: (10-10); cover: none)", "what_changes": "the dopant", "here": "S"}, {"series": "surface segregation, as the crystal changes (dopant: S; its sublattice: anion sites; face: (10-10); cover: none)", "what_changes": "the crystal", "here": "AlN"}, {"series": "surface segregation, as the face changes (dopant: S; its sublattice: anion sites; crystal: AlN; cover: none)", "what_changes": "the face", "here": "(10-10)"}], "method": {"slab": "The slab has 10 atomic layers, and was built at the bulk's r²SCAN+rVV10 lattice constants. Its lowest two layers are held, as is the underside's ending of H. The top's reconstruction and cover were chosen, and weren't tested against others. The dopant was relaxed from the lattice's sites, and from those with four neighbours in the lattice also with one bond stretched. No other form, such as an interstitial, was searched for. For this record DFT relaxed all but the 48 held atoms of the slab's 176 (Al₈₀N₇₉H₁₆S), in a periodic cell of 12.42 by 9.95 Å at 90° (1.23 nm²) that is 25 Å high.", "dft": "Plane-wave PAW DFT in our DFT code, with a cutoff of 510 eV (around which the plane waves fade out), a 2×2 mesh of k-points shifted from Γ by 0.5 and 0.5 of a step, Gaussian smearing of 0.02 eV and a dipole correction. Structures were converged on r²SCAN+rVV10's own forces, to 0.03 eV/Å unless a doubt says otherwise, by our optimiser, in which a learned potential only chooses the next point. Each energy is then a single point with a search for lower electronic states, magnetic ones included. The values in HSE06-D3(BJ), rev-vdW-DF2, RPBE and ωB97M-V are such single points on r²SCAN+rVV10's structures, and not those methods' own minima or saddles. RPBE has no dispersion term, so can put a state that dispersion binds, as it does a large adsorbed molecule, far too high.", "search": "Each slab was relaxed by DFT from the built lattice, with no search for rebuilt forms, so a lower form may exist."}, "known_errors": ["This sort of step missed our check against measurements. Against 6 measured segregation enthalpies on Si(001) and Ge(001), r²SCAN+rVV10 was off by 0.29 eV on average (53% of their mean size), and too low in 4. On the same structures the error was 0.30 eV (53%) in HSE06-D3(BJ), 0.26 eV (47%) in rev-vdW-DF2, 0.28 eV (51%) in RPBE. Of 9 differences over 0.3 eV between those cases, r²SCAN+rVV10 had the right sign in 8, and was off by 0.39 eV (72%) on average. The references are all one laboratory's, from growth that may not have reached equilibrium, and no compound was checked.", "On our structures, mostly of non-metals, VASP's single points repeated 133 of r²SCAN+rVV10's barriers to 0.008 eV on average (1% of their mean size), and 159 reaction energies to 0.012 eV (1%). A finer k-mesh moved such values by under 0.01 eV on average (under 1%), and by 0.17 eV at most.", "Segregation energies can depend more on the k-mesh than that average, where the dopant gives a carrier. A dopant can also give its carrier to the surface's own states, and its energy then needn't have levelled off by the deep reference's layer.", "Energies are electronic ones, extrapolated to no smearing, with no zero-point, thermal or entropy terms and no spin–orbit coupling. They hold for this slab and coverage, and the slab's size wasn't varied for this case."], "doubts": ["Some of these results are doubtful; see the notes after them."], "values": [{"quantity": "segregation energy to the top atomic layer", "definition": "The neutral slab's energy with the S atom there, less that with it in the sixth atomic layer, so it's negative where the shallower site is favoured. There is one S atom to 123 Å² of the face, so neither state is the dilute bulk's.", "eV": {"r²SCAN+rVV10": -3.26, "HSE06-D3(BJ)": -3.26, "rev-vdW-DF2": -3.08, "RPBE": -3.21}, "agreement": "The slab's 3 methods with dispersion agree on the sign, and span 0.18 eV, or 6% of r²SCAN+rVV10's value. RPBE, without dispersion, has the same sign as r²SCAN+rVV10."}, {"quantity": "segregation energy to the second atomic layer", "definition": "As for the value before, at this site.", "eV": {"r²SCAN+rVV10": -1.03, "HSE06-D3(BJ)": -1.04, "rev-vdW-DF2": -0.92, "RPBE": -0.99}, "agreement": "The slab's 3 methods with dispersion agree on the sign, and span 0.12 eV, or 12% of r²SCAN+rVV10's value. RPBE, without dispersion, has the same sign as r²SCAN+rVV10."}, {"quantity": "segregation energy to the third atomic layer", "definition": "As for the value before, at this site.", "eV": {"r²SCAN+rVV10": -0.77, "HSE06-D3(BJ)": -0.75, "rev-vdW-DF2": -0.75, "RPBE": -0.77}, "agreement": "The slab's 3 methods with dispersion agree on the sign, and span 0.02 eV, or 3% of r²SCAN+rVV10's value. RPBE, without dispersion, has the same sign as r²SCAN+rVV10."}, {"quantity": "segregation energy to the fourth atomic layer", "definition": "As for the value before, at this site.", "eV": {"r²SCAN+rVV10": -0.3, "HSE06-D3(BJ)": -0.34, "rev-vdW-DF2": -0.28, "RPBE": -0.28}, "agreement": "The slab's 3 methods with dispersion agree on the sign, and span 0.06 eV, or 20% of r²SCAN+rVV10's value. RPBE, without dispersion, has the same sign as r²SCAN+rVV10."}], "states": {"about": "All of these are r²SCAN+rVV10's, unless a key names another method. An atom's number is its place in the cell, and a bonded neighbour is any atom within about 1.3 times the sum of the covalent radii, which at a saddle can be a mere contact. Atoms' moments are Hirshfeld's. A slab's gap and edges are those of the whole thin slab at its k-points, surface states and underside included, so they aren't the material's own. Those points omit Γ, so they can overstate even the slab's gap, and serve only to compare states. The dipole is the whole cell's, and is positive where its positive end is on top.", "each": [{"state": "S in the top atomic layer", "formula": "Al₈₀N₇₉H₁₆S", "forms_relaxed_by_dft": 1, "bonded_neighbours_Å": {"S6": "Al27 2.26, Al26 2.26, Al2 2.39"}, "bader_charges_e": {"S6": -1.66}, "moments_muB": {"cell": 1.0, "Al2": 0.58}, "gap_eV": {"r²SCAN+rVV10": 1.25, "HSE06-D3(BJ)": 1.63}, "band_edges_from_the_vacuum_eV": {"r²SCAN+rVV10": {"highest_filled": -3.92, "lowest_empty": -2.67}, "HSE06-D3(BJ)": {"highest_filled": -4.08, "lowest_empty": -2.45}}, "dipole_e_Å": 0.73, "positions_Å": "Al2 4.66 2.11 19.36; S6 4.66 4.47 19.75; Al26 2.99 4.95 18.30; Al27 6.32 4.95 18.30"}, {"state": "S in the second atomic layer", "formula": "Al₈₀N₇₉H₁₆S", "forms_relaxed_by_dft": 2, "bonded_neighbours_Å": {"S22": "Al2 2.17, Al18 2.28, Al1 2.34, Al34 2.37"}, "bader_charges_e": {"S22": -1.74}, "moments_muB": {"cell": 1.0, "Al1": 0.61}, "gap_eV": {"r²SCAN+rVV10": 1.46, "HSE06-D3(BJ)": 1.9}, "band_edges_from_the_vacuum_eV": {"r²SCAN+rVV10": {"highest_filled": -4.28, "lowest_empty": -2.82}, "HSE06-D3(BJ)": {"highest_filled": -4.47, "lowest_empty": -2.57}}, "dipole_e_Å": 0.79, "positions_Å": "Al1 1.11 2.85 19.58; Al2 4.88 2.76 19.12; Al18 3.08 -0.42 18.41; S22 2.99 1.84 18.61; Al34 3.09 2.53 16.35"}, {"state": "S in the third atomic layer", "formula": "Al₈₀N₇₉H₁₆S", "forms_relaxed_by_dft": 2, "bonded_neighbours_Å": {"S38": "Al58 2.19, Al57 2.19, Al34 2.25, Al26 2.33"}, "bader_charges_e": {"S38": -1.75}, "moments_muB": {"cell": 1.0, "Al1": 0.32, "Al2": 0.29}, "gap_eV": {"r²SCAN+rVV10": 0.77, "HSE06-D3(BJ)": 1.06}, "band_edges_from_the_vacuum_eV": {"r²SCAN+rVV10": {"highest_filled": -3.59, "lowest_empty": -2.82}, "HSE06-D3(BJ)": {"highest_filled": -3.6, "lowest_empty": -2.53}}, "dipole_e_Å": 0.51, "positions_Å": "Al26 3.10 5.00 18.80; Al34 3.10 2.10 16.48; S38 3.10 4.35 16.56; Al57 1.34 5.03 15.47; Al58 4.87 5.03 15.47"}, {"state": "S in the fourth atomic layer", "formula": "Al₈₀N₇₉H₁₆S", "forms_relaxed_by_dft": 2, "bonded_neighbours_Å": {"S54": "Al35 2.21, Al66 2.22, Al34 2.25, Al50 2.25"}, "bader_charges_e": {"S54": -1.75}, "moments_muB": {"cell": 1.0, "Al1": 0.5, "Al4": 0.14}, "gap_eV": {"r²SCAN+rVV10": 0.91, "HSE06-D3(BJ)": 1.22}, "band_edges_from_the_vacuum_eV": {"r²SCAN+rVV10": {"highest_filled": -3.67, "lowest_empty": -2.76}, "HSE06-D3(BJ)": {"highest_filled": -3.73, "lowest_empty": -2.51}}, "dipole_e_Å": 0.49, "positions_Å": "Al34 2.80 2.60 16.70; Al35 6.44 2.59 16.63; Al50 4.65 -0.40 15.61; S54 4.62 1.85 15.63; Al66 4.65 2.57 13.54"}, {"state": "S in the sixth atomic layer", "formula": "Al₈₀N₇₉H₁₆S", "forms_relaxed_by_dft": 2, "bonded_neighbours_Å": {"S86": "Al98 2.19, Al66 2.21, Al65 2.21, Al82 2.25"}, "bader_charges_e": {"S86": -1.75}, "moments_muB": {"cell": 1.0, "Al1": 0.35, "Al2": 0.27}, "gap_eV": {"r²SCAN+rVV10": 0.8, "HSE06-D3(BJ)": 1.11}, "band_edges_from_the_vacuum_eV": {"r²SCAN+rVV10": {"highest_filled": -3.63, "lowest_empty": -2.82}, "HSE06-D3(BJ)": {"highest_filled": -3.64, "lowest_empty": -2.53}}, "dipole_e_Å": 0.16, "positions_Å": "Al65 1.30 2.57 13.96; Al66 4.91 2.57 13.96; Al82 3.10 -0.43 12.92; S86 3.10 1.83 12.92; Al98 3.10 2.57 10.86"}]}, "notes_on_the_results": {"doubts": ["In the deep reference the dopant's carrier lies mostly on atoms of the surface. So that is no neutral dopant in the bulk, and each value depends on the reference's depth, through the two charges' attraction."]}, "run_times": ["r²SCAN+rVV10 relaxation in our DFT code, with the learned potential PET-MAD choosing the steps, 9 runs (176 atoms): 337 to 1,262 s each on 16 vCPUs (AMD EPYC, Intel Xeon).", "r²SCAN+rVV10 single point in our DFT code, with a search for lower electronic states, 9 runs (176 atoms): 153 to 487 s each on 16 vCPUs (AMD EPYC, AMD EPYC 9755, Intel Xeon, Intel Xeon 6975P-C).", "rev-vdW-DF2 single point in our DFT code, with a search for lower electronic states, 5 runs (176 atoms): 179 to 248 s each on 16 vCPUs (AMD EPYC, AMD EPYC 9755, Intel Xeon 6975P-C).", "RPBE single point in our DFT code, with a search for lower electronic states, 5 runs (176 atoms): 160 to 247 s each on 16 vCPUs (AMD EPYC, AMD EPYC 9755, Intel Xeon 6975P-C, Intel Xeon Platinum 8488C).", "HSE06-D3(BJ) single point in our DFT code, with a search for lower electronic states, 5 runs (176 atoms): 20 to 24 s each on one H100.", "ωB97M-V single point in our DFT code, with a search for lower electronic states, 2 runs (176 atoms): 72 to 76 s each on one H100."]}